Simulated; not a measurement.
{"material": "amorphous SiO₂/largely crystalline HfO₂ with an oxide layer of 75% Dy and 25% Na", "family": "dipole layers between amorphous silica and largely crystalline hafnia", "design": {"dopant": "Na", "codopant": "Dy", "share": 75}, "added_cations_1e14_per_cm2": {"Dy": 5.44, "Na": 1.81}, "method": "Learned potentials made this structure. NEP89 quenched the two films, and PET-MAD relaxed them, and then, with every mass set to 25 u, melted the middle of the stack at 5000 K, held it at 3200 K for 4.5 ps, cooled it to 1400 K in 9 ps and then to 100 K, and relaxed it. r²SCAN in our DFT code at 500 eV (PAW, Γ point, dipole correction) then relaxed it for up to 12 steps, towards 0.12 eV/Å. Atoms tagged 0 stayed where the potentials put them, and those tagged 2 moved as one body. The undoped stacks' and crystalline oxides' values were calculated beforehand in our DFT code, with the same PAW files. A threshold shift is the vacuum step of a blank, which is the same stack with a layer of HfO₂, less this stack's. The learned potential is poor for open 4f shells, so it melted Y in place of Dy, and only the DFT relaxation tells the two apart. There Dy is trivalent, with its 4f electrons held in the core, so their levels are left out of the gap.", "check_against_measurements": "This method missed its check: for six elements, differences between mean shifts were 0.32 V off, where 0.25 was allowed and predicting no change gives 0.44. That supports a large change's direction, and not its size. The other quantities are unchecked. Measured with Dy alone, in other stacks: about −0.25 V from a 1 nm cap, of which an unknown share reached the interface (Van Elshocht et al., Journal of Vacuum Science and Technology B 27, 209, 2009). No measured shift was compared for Na.", "limits": "There is no silicon channel, gate metal or fixed charge, and the layer was put at the interface by hand. The potentials have no explicit long-range electrostatics. PET-MAD's energies favour large dipoles more than r²SCAN's do, so it probably exaggerates differences between layers. The slab's free faces can set its gap. The melt's height is fixed by an assumed volume for each oxide, which the added thickness mostly repeats.", "note": "This is one small glass. Its step scatters from glass to glass by 0.6 to 1.2 V, depending on the layer, so only the mean of many is a prediction. A state's shares are as our DFT code divides it among the atoms, and another division would give other shares.", "caution": "Some of these results are doubtful; see the notes after them.", "zero_of_the_shifts": "The blank only adds HfO₂ to HfO₂, which should shift nothing, yet its vacuum step lies 0.26 ± 0.05 V from that of the stack with no layer, for an unknown cause. So the zero of these shifts is unsure by about that much, and those from the blank were mostly more negative than the measured ones.", "threshold_shift_of_all_cells_V": {"mean": -0.84, "standard_error": 0.089, "cells": 127, "mean_from_the_stack_with_no_layer": -0.579}, "r2SCAN": {"vacuum_step_hafnia_less_silica_eV": 0.507, "slab_gap_eV": 3.087, "highest_filled_state_shares": {"O": 0.94, "Si": 0.0, "Hf": 0.05, "Dy": 0.0, "Na": 0.0}, "lowest_empty_state_shares": {"O": 0.55, "Si": 0.1, "Hf": 0.02, "Dy": 0.29, "Na": 0.04}, "threshold_shift_V": -2.0, "largest_force_left_eV_per_angstrom": 0.09, "dopants": {"Dy": {"effective_coordination_number": 4.89, "oxygen_bond_angstrom": 2.223, "share_of_its_oxygens_on_Si": 0.44, "share_of_its_oxygens_on_Hf": 0.64}, "Na": {"effective_coordination_number": 3.51, "oxygen_bond_angstrom": 2.348, "share_of_its_oxygens_on_Si": 1.0, "share_of_its_oxygens_on_Hf": 0.0}}, "Si_O_Si_bridges": 43, "oxygens_on_one_Si": 10, "O_O_bonds": 0}, "HSE06_on_that_structure": {"vacuum_step_hafnia_less_silica_eV": 0.482, "slab_gap_eV": 4.088}, "structure_from_the_learned_potentials": {"cell_angstrom": [10.5, 10.5, 29.0], "elements": "O Si Si O O Si Si O O Si O O Si O O O O O Si O O O O O O O O O Si O O Si O O O Si Si O O O Si O O O Si O O Si O O Si Si Si O Si O O O O Si O O Si Si Si O Si Si O O O O Hf Hf O Hf Hf O O O Hf Hf O O O O O O O O O O Hf O O O Hf Hf Hf O O O O O O Hf O Hf O O O O O O O O O Hf Hf Hf O O O Hf O O O Hf O O Hf Hf Hf O O Hf O O Hf O O Hf O Hf O O O O O Dy Dy O O Na Na O O Dy O Dy Dy Dy", "tags": "100010111110100100110000101010101110111100001000010111000110101000100110121112112212122212122221121221112221121211222221211111121211212222111122111111111111111111", "positions_angstrom": [[10.276, 0.174, 9.932], [2.773, 7.508, 6.163], [5.548, 6.995, 6.967], [3.584, 1.217, 7.908], [2.894, 0.7, 10.502], [3.217, 6.475, 8.673], [0.129, 4.913, 10.583], [3.26, 2.75, 12.075], [4.9, 9.949, 9.539], [6.284, 8.465, 12.562], [8.36, 2.505, 9.197], [2.497, 7.604, 7.762], [2.625, 1.242, 12.037], [8.548, 8.969, 6.005], [0.393, 4.509, 6.742], [1.906, 8.025, 12.468], [6.854, 7.806, 7.479], [10.115, 5.268, 9.105], [4.06, 0.848, 9.397], [6.613, 1.756, 16.242], [9.142, 8.653, 8.575], [6.147, 5.694, 6.206], [2.276, 0.732, 5.776], [8.913, 0.657, 7.542], [1.521, 4.1, 10.659], [10.33, 0.14, 5.398], [0.998, 1.257, 12.12], [8.212, 4.478, 7.449], [10.098, 0.625, 11.508], [4.796, 1.503, 5.626], [9.32, 4.214, 11.216], [2.027, 4.667, 6.695], [2.814, 6.759, 10.217], [9.687, 9.863, 12.362], [5.088, 2.014, 9.873], [0.05, 9.358, 8.996], [5.462, 3.58, 9.703], [3.487, 0.572, 13.236], [6.57, 8.222, 10.895], [2.912, 5.243, 12.659], [6.69, 4.342, 6.906], [7.545, 0.778, 5.282], [4.416, 7.71, 6.011], [2.776, 3.269, 6.286], [6.192, 9.775, 10.496], [5.593, 3.934, 8.048], [2.401, 5.958, 5.728], [9.656, 5.201, 7.557], [9.346, 6.672, 6.946], [8.89, 1.77, 11.582], [8.824, 0.057, 6.01], [2.977, 4.213, 11.436], [1.585, 7.439, 11.053], [0.793, 8.326, 9.964], [1.202, 10.078, 6.103], [2.55, 5.073, 8.184], [4.798, 6.534, 8.327], [0.382, 6.29, 11.441], [4.254, 4.442, 10.384], [6.364, 1.635, 6.039], [6.786, 3.675, 10.734], [6.475, 1.238, 7.621], [8.32, 3.028, 10.736], [3.366, 1.736, 6.393], [7.773, 1.135, 8.604], [0.888, 9.844, 7.694], [8.164, 1.75, 15.594], [8.456, 7.984, 7.271], [6.737, 3.186, 5.794], [5.073, 7.69, 13.241], [7.398, 0.096, 9.801], [1.851, 8.677, 5.51], [4.5, 3.455, 19.586], [4.533, 2.24, 23.292], [4.688, 2.133, 17.856], [7.965, 3.137, 19.674], [0.997, 8.464, 19.592], [2.782, 1.092, 23.716], [8.267, 8.552, 16.313], [6.126, 2.227, 19.921], [2.78, 10.157, 22.189], [6.285, 10.156, 22.187], [8.024, 1.23, 18.513], [4.532, 3.493, 21.711], [5.048, 3.416, 14.712], [6.285, 8.783, 23.657], [9.783, 8.782, 23.669], [8.044, 8.745, 21.706], [2.915, 6.469, 15.215], [2.78, 6.344, 23.718], [10.216, 5.878, 15.65], [4.533, 0.768, 21.902], [9.78, 4.902, 22.193], [8.032, 6.021, 21.898], [6.284, 1.091, 23.715], [0.465, 9.406, 17.748], [8.172, 6.513, 19.769], [4.532, 7.49, 23.289], [2.884, 6.105, 18.275], [1.024, 8.744, 21.706], [8.035, 3.495, 21.709], [10.148, 10.091, 20.049], [2.795, 9.862, 19.885], [6.009, 10.048, 20.061], [1.032, 0.772, 21.9], [2.779, 4.904, 22.196], [4.531, 6.018, 21.903], [1.108, 3.211, 19.495], [6.452, 4.792, 20.11], [6.284, 3.532, 23.664], [2.751, 4.736, 19.931], [8.035, 0.771, 21.897], [4.371, 7.32, 17.785], [7.565, 3.891, 17.785], [1.031, 3.493, 21.713], [2.778, 8.784, 23.657], [6.282, 6.343, 23.716], [8.035, 2.238, 23.291], [6.282, 4.905, 22.193], [5.806, 3.748, 16.628], [4.534, 8.743, 21.706], [8.835, 3.225, 15.592], [6.099, 5.588, 15.833], [6.132, 0.771, 18.497], [9.85, 2.286, 19.737], [8.596, 6.338, 17.702], [9.336, 4.785, 19.992], [8.034, 7.49, 23.289], [9.805, 7.489, 19.879], [9.778, 3.53, 23.667], [9.921, 0.606, 18.354], [10.088, 7.733, 16.738], [1.029, 7.492, 23.29], [2.866, 7.369, 19.828], [9.779, 6.339, 23.718], [9.783, 10.152, 22.191], [9.782, 1.087, 23.718], [1.03, 6.019, 21.902], [4.621, 8.55, 19.485], [1.056, 1.684, 17.98], [7.696, 1.12, 14.133], [9.476, 4.591, 16.958], [2.782, 3.533, 23.668], [1.032, 2.238, 23.295], [2.888, 2.223, 19.745], [5.943, 10.13, 12.129], [4.772, 9.869, 17.824], [0.721, 4.316, 17.876], [6.532, 7.562, 19.203], [5.489, 1.508, 13.897], [1.195, 6.531, 14.055], [4.397, 4.594, 17.855], [1.155, 7.031, 17.922], [3.234, 8.954, 13.916], [8.944, 7.97, 11.313], [7.637, 8.292, 13.355], [9.229, 0.682, 16.196], [8.993, 9.648, 14.423], [0.247, 8.353, 14.96], [2.929, 0.694, 18.212], [6.552, 7.341, 17.021], [4.534, 5.71, 14.178]]}, "structure_after_r2SCAN": {"cell_angstrom": [10.5, 10.5, 29.0], "elements": "O Si Si O O Si Si O O Si O O Si O O O O O Si O O O O O O O O O Si O O Si O O O Si Si O O O Si O O O Si O O Si O O Si Si Si O Si O O O O Si O O Si Si Si O Si Si O O O O Hf Hf O Hf Hf O O O Hf Hf O O O O O O O O O O Hf O O O Hf Hf Hf O O O O O O Hf O Hf O O O O O O O O O Hf Hf Hf O O O Hf O O O Hf O O Hf Hf Hf O O Hf O O Hf O O Hf O Hf O O O O O Dy Dy O O Na Na O O Dy O Dy Dy Dy", "tags": "100010111110100100110000101010101110111100001000010111000110101000100110121112112212122212122221121221112221121211222221211111121211212222111122111111111111111111", "positions_angstrom": [[10.276, 0.229, 9.825], [2.773, 7.508, 6.163], [5.548, 6.995, 6.967], [3.584, 1.217, 7.908], [2.861, 0.58, 10.456], [3.217, 6.475, 8.673], [0.089, 4.887, 10.58], [3.182, 2.626, 11.978], [4.89, 9.903, 9.384], [6.066, 8.511, 12.503], [8.318, 2.522, 9.182], [2.497, 7.604, 7.762], [2.519, 1.122, 11.979], [8.548, 8.969, 6.005], [0.393, 4.509, 6.742], [1.892, 8.023, 12.452], [6.854, 7.806, 7.479], [10.115, 5.268, 9.105], [4.039, 0.792, 9.378], [6.353, 1.812, 15.717], [9.142, 8.653, 8.575], [6.147, 5.694, 6.206], [2.276, 0.732, 5.776], [8.913, 0.657, 7.542], [1.424, 3.985, 10.578], [10.33, 0.14, 5.398], [0.907, 1.159, 12.069], [8.212, 4.478, 7.449], [10.021, 0.581, 11.402], [4.796, 1.503, 5.626], [9.239, 4.255, 11.198], [2.027, 4.667, 6.695], [2.819, 6.763, 10.207], [9.538, 9.769, 12.125], [5.061, 1.96, 9.877], [0.05, 9.358, 8.996], [5.416, 3.533, 9.687], [3.321, 0.476, 13.211], [6.446, 8.184, 10.85], [2.731, 5.168, 12.515], [6.69, 4.342, 6.906], [7.545, 0.778, 5.282], [4.416, 7.71, 6.011], [2.776, 3.269, 6.286], [6.14, 9.733, 10.396], [5.593, 3.934, 8.048], [2.401, 5.958, 5.728], [9.656, 5.201, 7.557], [9.346, 6.672, 6.946], [8.9, 1.784, 11.512], [8.824, 0.057, 6.01], [2.878, 4.095, 11.36], [1.583, 7.432, 11.04], [0.812, 8.339, 9.951], [1.202, 10.078, 6.103], [2.55, 5.073, 8.184], [4.798, 6.534, 8.327], [0.373, 6.274, 11.405], [4.171, 4.362, 10.334], [6.364, 1.635, 6.039], [6.726, 3.65, 10.722], [6.475, 1.238, 7.621], [8.272, 3.038, 10.727], [3.366, 1.736, 6.393], [7.773, 1.135, 8.604], [0.888, 9.844, 7.694], [7.9, 1.883, 15.039], [8.456, 7.984, 7.271], [6.737, 3.186, 5.794], [4.819, 7.815, 13.2], [7.379, 0.066, 9.767], [1.851, 8.677, 5.51], [4.188, 3.585, 19.017], [4.247, 2.361, 22.704], [4.395, 2.278, 17.27], [7.688, 3.221, 19.145], [0.825, 8.62, 19.02], [2.496, 1.213, 23.128], [8.047, 8.871, 16.119], [5.829, 2.359, 19.334], [2.494, 10.279, 21.601], [5.999, 10.277, 21.599], [7.753, 1.281, 18.008], [4.246, 3.614, 21.122], [4.823, 3.546, 14.262], [5.999, 8.904, 23.069], [9.497, 8.903, 23.08], [7.757, 8.866, 21.117], [2.584, 6.265, 15.217], [2.494, 6.465, 23.129], [9.715, 6.068, 15.173], [4.247, 0.89, 21.313], [9.494, 5.024, 21.605], [7.746, 6.142, 21.309], [5.997, 1.212, 23.127], [0.372, 9.623, 17.247], [7.862, 6.688, 19.217], [4.246, 7.612, 22.701], [2.699, 6.249, 17.534], [0.738, 8.866, 21.117], [7.749, 3.616, 21.12], [9.887, 10.21, 19.51], [2.51, 10.005, 19.317], [5.71, 10.174, 19.476], [0.745, 0.893, 21.312], [2.493, 5.025, 21.607], [4.245, 6.139, 21.314], [0.821, 3.393, 18.886], [6.201, 4.927, 19.52], [5.998, 3.654, 23.075], [2.445, 4.87, 19.286], [7.748, 0.893, 21.309], [4.145, 7.529, 17.093], [7.322, 3.889, 17.246], [0.745, 3.615, 21.125], [2.492, 8.905, 23.069], [5.996, 6.464, 23.128], [7.748, 2.36, 22.703], [5.996, 5.026, 21.604], [5.585, 3.828, 16.142], [4.247, 8.864, 21.117], [8.407, 3.409, 14.905], [5.936, 5.673, 15.386], [5.85, 0.899, 17.93], [9.581, 2.427, 19.183], [8.145, 6.376, 17.158], [9.064, 4.966, 19.437], [7.748, 7.612, 22.7], [9.439, 7.777, 18.834], [9.492, 3.652, 23.079], [9.677, 0.746, 17.849], [9.722, 7.791, 16.544], [0.743, 7.613, 22.702], [2.668, 7.506, 19.17], [9.493, 6.46, 23.13], [9.496, 10.274, 21.603], [9.496, 1.209, 23.13], [0.744, 6.14, 21.314], [4.35, 8.687, 18.878], [0.776, 1.88, 17.412], [7.444, 1.134, 13.654], [9.072, 4.668, 16.38], [2.496, 3.654, 23.08], [0.745, 2.359, 22.707], [2.593, 2.351, 19.169], [5.76, 10.139, 11.97], [4.488, 10.028, 17.209], [0.313, 4.442, 17.246], [6.206, 7.677, 18.644], [5.255, 1.562, 13.608], [0.911, 6.597, 13.948], [4.194, 4.746, 17.301], [0.94, 7.151, 17.381], [2.924, 9.009, 14.179], [8.751, 7.82, 11.346], [7.4, 8.33, 13.324], [9.055, 0.96, 15.688], [8.85, 9.739, 14.214], [0.055, 8.439, 14.746], [2.614, 0.838, 17.632], [6.296, 7.529, 16.449], [4.256, 5.789, 13.983]]}, "notes_on_the_results": {"known_limit": "Where our DFT code holds a lanthanide's 4f shell in the core, it uses pslibrary's PAW files with an added f projector. That projector was set by agreement with VASP, so a repeat in VASP isn't wholly independent. "}, "run_times": ["melt and quench of 2 cells with the learned potential PET-MAD, 64 runs (162 atoms): 2,286 to 7,151 s each on 4 vCPUs (AMD EPYC, Intel Xeon).", "r²SCAN relaxation in our DFT code, 127 runs (162 atoms): 120 to 1,140 s each on 16 vCPUs (AMD EPYC, Intel Xeon).", "HSE06 single point in our DFT code, 4 runs (162 atoms): 818 to 1,476 s each on 16 vCPUs (Intel Xeon)."]}